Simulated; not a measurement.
{"material": "amorphous SiO₂/largely crystalline HfO₂ with an oxide layer of 75% Na and 25% Ti", "family": "dipole layers between amorphous silica and largely crystalline hafnia", "design": {"dopant": "Ti", "codopant": "Na", "share": 75}, "added_cations_1e14_per_cm2": {"Na": 5.44, "Ti": 1.81}, "method": "Learned potentials made this structure. NEP89 quenched the two films, and PET-MAD relaxed them, and then, with every mass set to 25 u, melted the middle of the stack at 5000 K, held it at 3200 K for 4.5 ps, cooled it to 1400 K in 9 ps and then to 100 K, and relaxed it. r²SCAN at 500 eV (PAW, Γ point, dipole correction) then relaxed it for up to 12 steps, towards 0.12 eV/Å. Atoms tagged 0 stayed where the potentials put them, and those tagged 2 moved as one body. The undoped stacks' and crystalline oxides' values were calculated beforehand in the DFT code, with the same PAW files. A threshold shift is the vacuum step of a blank, which is the same stack with a layer of HfO₂, less this stack's.", "check_against_measurements": "This method missed its check: for six elements, differences between mean shifts were 0.32 V off, where 0.25 was allowed and predicting no change gives 0.44. That supports a large change's direction, and not its size. The other quantities are unchecked. No measured shift was compared for Na. Measured with Ti alone, in other stacks: about +0.25 V for 1 nm of its oxide (Maeng et al., Applied Physics Letters 96, 082905, 2010).", "limits": "There is no silicon channel, gate metal or fixed charge, and the layer was put at the interface by hand. The potentials have no explicit long-range electrostatics. PET-MAD's energies favour large dipoles more than r²SCAN's do, so it probably exaggerates differences between layers. The slab's free faces can set its gap. The melt's height is fixed by an assumed volume for each oxide, which the added thickness mostly repeats.", "note": "This is one small glass. Its step scatters from glass to glass by 0.6 to 1.2 V, depending on the layer, so only the mean of many is a prediction. A state's shares are as the DFT code divides it among the atoms, and another division would give other shares.", "zero_of_the_shifts": "The blank only adds HfO₂ to HfO₂, which should shift nothing, yet its vacuum step lies 0.26 ± 0.05 V from that of the stack with no layer, for an unknown cause. So the zero of these shifts is unsure by about that much, and those from the blank were mostly more negative than the measured ones.", "threshold_shift_of_all_cells_V": {"mean": -1.309, "standard_error": 0.075, "cells": 128, "mean_from_the_stack_with_no_layer": -1.045}, "r2SCAN": {"vacuum_step_hafnia_less_silica_eV": -0.282, "slab_gap_eV": 3.416, "highest_filled_state_shares": {"Si": 0.04, "O": 0.93, "Hf": 0.01, "Na": 0.02, "Ti": 0.0}, "lowest_empty_state_shares": {"Si": 0.0, "O": 0.2, "Hf": 0.05, "Na": 0.0, "Ti": 0.75}, "threshold_shift_V": -1.631, "largest_force_left_eV_per_angstrom": 0.089, "dopants": {"Na": {"effective_coordination_number": 4.69, "oxygen_bond_angstrom": 2.388, "share_of_its_oxygens_on_Si": 0.73, "share_of_its_oxygens_on_Hf": 0.5}, "Ti": {"effective_coordination_number": 4.49, "oxygen_bond_angstrom": 1.88, "share_of_its_oxygens_on_Si": 0.2, "share_of_its_oxygens_on_Hf": 0.8}}, "Si_O_Si_bridges": 43, "oxygens_on_one_Si": 11, "O_O_bonds": 0}, "structure_from_the_learned_potentials": {"cell_angstrom": [10.5, 10.5, 28.0], "elements": "Si Si O O O O Si Si O Si Si Si O O Si O O O O O Si Si Si O Si Si O O Si Si O Si O O O O O Si Si O O O O O O O O O O O Si O Si O O O Si O O O Si O O O O O O O O Si Si O O O O O O O O Hf Hf O Hf Hf O O Hf O O Hf Hf O O O Hf O O O O O O O Hf O O Hf Hf Hf Hf O O Hf Hf O O O Hf Hf O O O O O O Hf O O Hf Hf O O O O Hf O O Hf O O O Hf O Hf O Na O O Ti O Na Ti Na O O Na O Na Na O", "tags": "010100010111011111010101011000001110111100011011101101011010000110011010122222112222222112211212121211111112222112212221112122121212211111221111111111111111111", "positions_angstrom": [[0.085, 1.847, 6.294], [1.034, 8.137, 9.4], [5.733, 1.923, 8.957], [2.511, 1.086, 11.25], [9.48, 2.924, 5.663], [9.494, 8.159, 6.234], [8.336, 3.964, 6.29], [10.334, 8.902, 12.259], [6.788, 7.422, 6.005], [3.436, 2.401, 11.405], [6.972, 1.5, 9.934], [2.376, 9.971, 11.501], [6.843, 3.628, 5.716], [0.362, 8.075, 10.993], [4.866, 8.138, 11.384], [7.096, 2.536, 11.174], [4.692, 6.663, 12.06], [8.936, 9.83, 12.143], [8.656, 5.58, 6.186], [6.298, 8.665, 11.989], [0.212, 9.227, 6.586], [2.436, 3.184, 14.101], [4.4, 2.756, 8.562], [0.35, 5.012, 12.164], [8.275, 7.118, 6.666], [8.949, 6.907, 9.615], [2.004, 9.47, 10.033], [4.267, 8.167, 5.223], [3.259, 9.254, 5.973], [3.869, 7.798, 8.342], [1.657, 8.867, 5.862], [5.261, 3.991, 5.976], [5.604, 4.257, 12.63], [8.679, 5.587, 10.53], [9.864, 6.095, 15.302], [4.216, 2.88, 5.351], [3.705, 9.159, 11.962], [6.092, 2.738, 12.458], [5.491, 5.784, 13.256], [3.568, 3.105, 9.916], [1.594, 2.156, 5.745], [10.28, 0.24, 6.098], [2.362, 7.375, 8.769], [4.742, 8.014, 9.745], [10.006, 7.851, 13.426], [8.092, 7.309, 8.286], [8.38, 1.486, 9.148], [4.838, 1.823, 11.914], [8.869, 3.757, 12.677], [3.715, 9.208, 7.544], [9.562, 4.464, 11.356], [8.327, 8.12, 10.487], [5.203, 6.975, 5.902], [6.874, 6.178, 13.842], [8.313, 3.641, 7.871], [7.315, 10.128, 14.897], [7.613, 9.294, 11.264], [0.012, 2.103, 7.896], [10.458, 6.874, 9.042], [4.516, 6.73, 7.342], [3.172, 1.799, 6.022], [5.078, 5.465, 5.277], [3.427, 1.845, 7.633], [3.554, 2.535, 15.047], [9.92, 3.407, 10.104], [3.462, 0.288, 5.466], [4.916, 3.97, 7.589], [2.898, 3.434, 12.512], [6.893, 10.478, 10.441], [9.313, 2.744, 8.764], [0.14, 7.508, 14.903], [0.502, 9.185, 8.204], [4.542, 9.749, 15.146], [4.337, 4.336, 20.964], [1.861, 2.58, 22.722], [4.67, 6.085, 22.776], [9.919, 2.578, 22.776], [1.861, 6.083, 22.722], [6.522, 2.032, 13.841], [10.274, 4.208, 14.139], [3.227, 9.582, 21.249], [7.11, 9.584, 22.72], [5.815, 7.831, 22.35], [0.563, 4.328, 22.351], [4.337, 0.833, 20.965], [1.809, 7.833, 20.763], [0.562, 7.829, 22.35], [8.25, 7.772, 17.096], [8.205, 0.858, 17.197], [0.565, 0.828, 22.352], [8.478, 9.581, 21.249], [0.435, 2.526, 18.908], [3.207, 7.8, 17.036], [9.589, 0.83, 20.964], [4.158, 2.689, 17.148], [7.06, 7.829, 20.763], [8.1, 4.512, 17.204], [1.861, 9.58, 22.722], [2.622, 6.049, 19.186], [7.111, 6.084, 22.723], [5.775, 9.422, 18.277], [3.033, 9.605, 19.069], [6.606, 4.315, 18.535], [4.345, 5.819, 14.448], [5.569, 2.491, 18.816], [1.87, 7.869, 18.672], [1.67, 4.246, 18.681], [3.226, 6.085, 21.249], [5.812, 0.831, 22.351], [4.669, 9.581, 22.776], [7.107, 2.58, 22.721], [4.14, 9.68, 17.108], [9.449, 9.69, 17.369], [9.92, 6.079, 22.774], [1.81, 4.332, 20.766], [0.984, 2.46, 14.01], [8.476, 2.578, 21.25], [8.477, 6.08, 21.248], [4.667, 2.585, 22.777], [5.518, 4.044, 16.835], [5.832, 6.177, 18.619], [1.722, 7.249, 14.792], [9.587, 4.327, 20.965], [8.133, 2.596, 19.06], [3.227, 2.584, 21.249], [7.059, 0.831, 20.765], [0.491, 9.523, 18.675], [5.812, 4.333, 22.352], [9.448, 2.661, 17.41], [7.057, 4.333, 20.766], [8.453, 6.18, 19.129], [1.81, 0.834, 20.764], [9.588, 7.83, 20.962], [6.971, 7.759, 18.68], [8.219, 9.592, 19.12], [2.889, 0.766, 17.08], [6.8, 0.871, 18.604], [9.268, 3.064, 15.393], [4.338, 7.833, 20.962], [9.919, 9.579, 22.776], [1.534, 0.829, 18.603], [10.332, 8.877, 15.721], [2.989, 6.049, 15.778], [5.519, 1.021, 16.766], [7.084, 4.196, 15.151], [1.881, 4.677, 14.559], [0.155, 0.916, 17.012], [5.888, 0.511, 14.949], [0.039, 4.51, 17.524], [1.654, 0.824, 8.93], [9.321, 6.024, 17.442], [2.355, 5.888, 12.432], [2.957, 2.616, 18.971], [0.354, 6.998, 17.769], [7.7, 7.948, 14.68], [2.848, 4.418, 17.034], [8.758, 1.337, 13.834], [1.462, 0.39, 15.108], [1.144, 9.863, 12.611]]}, "structure_after_r2SCAN": {"cell_angstrom": [10.5, 10.5, 28.0], "elements": "Si Si O O O O Si Si O Si Si Si O O Si O O O O O Si Si Si O Si Si O O Si Si O Si O O O O O Si Si O O O O O O O O O O O Si O Si O O O Si O O O Si O O O O O O O O Si Si O O O O O O O O Hf Hf O Hf Hf O O Hf O O Hf Hf O O O Hf O O O O O O O Hf O O Hf Hf Hf Hf O O Hf Hf O O O Hf Hf O O O O O O Hf O O Hf Hf O O O O Hf O O Hf O O O Hf O Hf O Na O O Ti O Na Ti Na O O Na O Na Na O", "tags": "010100010111011111010101011000001110111100011011101101011010000110011010122222112222222112211212121211111112222112212221112122121212211111221111111111111111111", "positions_angstrom": [[0.085, 1.847, 6.294], [1.037, 8.144, 9.386], [5.733, 1.923, 8.957], [2.488, 1.126, 11.192], [9.48, 2.924, 5.663], [9.494, 8.159, 6.234], [8.336, 3.964, 6.29], [10.295, 8.991, 12.164], [6.788, 7.422, 6.005], [3.414, 2.44, 11.352], [6.978, 1.449, 9.879], [2.367, 10.012, 11.458], [6.843, 3.628, 5.716], [0.357, 8.116, 10.95], [4.857, 8.198, 11.352], [7.114, 2.434, 11.154], [4.686, 6.698, 11.956], [8.925, 9.934, 11.965], [8.656, 5.58, 6.186], [6.275, 8.745, 11.975], [0.212, 9.227, 6.586], [2.395, 3.256, 13.976], [4.4, 2.756, 8.562], [0.307, 5.095, 12.072], [8.275, 7.118, 6.666], [8.943, 6.885, 9.601], [2.02, 9.484, 9.999], [4.267, 8.167, 5.223], [3.259, 9.254, 5.973], [3.869, 7.798, 8.342], [1.657, 8.867, 5.862], [5.261, 3.991, 5.976], [5.593, 4.275, 12.466], [8.628, 5.521, 10.419], [9.854, 6.184, 15.138], [4.216, 2.88, 5.351], [3.691, 9.204, 11.937], [6.073, 2.746, 12.379], [5.489, 5.796, 13.12], [3.556, 3.153, 9.878], [1.594, 2.156, 5.745], [10.28, 0.24, 6.098], [2.362, 7.375, 8.769], [4.75, 8.065, 9.719], [9.898, 7.967, 13.324], [8.092, 7.309, 8.286], [8.395, 1.471, 9.117], [4.804, 1.84, 11.866], [8.845, 3.78, 12.598], [3.715, 9.208, 7.544], [9.543, 4.474, 11.29], [8.294, 8.034, 10.537], [5.203, 6.975, 5.902], [6.884, 6.189, 13.674], [8.313, 3.641, 7.871], [7.455, 10.178, 14.74], [7.592, 9.292, 11.185], [0.012, 2.103, 7.896], [10.458, 6.868, 9.044], [4.516, 6.73, 7.342], [3.172, 1.799, 6.022], [5.078, 5.465, 5.277], [3.427, 1.845, 7.633], [3.531, 2.602, 14.88], [9.95, 3.388, 10.09], [3.462, 0.288, 5.466], [4.916, 3.97, 7.589], [2.862, 3.517, 12.396], [6.865, 10.393, 10.258], [9.313, 2.744, 8.764], [0.141, 7.591, 14.74], [0.502, 9.185, 8.204], [4.668, 9.734, 14.972], [4.303, 4.43, 20.739], [1.826, 2.675, 22.496], [4.635, 6.18, 22.55], [9.885, 2.672, 22.551], [1.826, 6.177, 22.497], [6.513, 2.092, 13.773], [10.255, 4.288, 14.038], [3.192, 9.676, 21.023], [7.075, 9.678, 22.495], [5.78, 7.926, 22.125], [0.529, 4.422, 22.126], [4.303, 0.928, 20.74], [1.775, 7.927, 20.538], [0.528, 7.923, 22.125], [8.261, 7.865, 16.874], [8.179, 0.956, 16.998], [0.531, 0.923, 22.126], [8.443, 9.676, 21.023], [0.424, 2.612, 18.699], [3.177, 7.895, 16.801], [9.555, 0.924, 20.738], [4.15, 2.761, 16.946], [7.025, 7.923, 20.538], [8.1, 4.606, 17.006], [1.826, 9.675, 22.496], [2.621, 6.141, 18.963], [7.077, 6.178, 22.498], [5.756, 9.489, 18.084], [3.018, 9.696, 18.845], [6.592, 4.395, 18.316], [4.35, 5.833, 14.311], [5.541, 2.568, 18.618], [1.859, 7.953, 18.453], [1.661, 4.339, 18.461], [3.192, 6.179, 21.024], [5.778, 0.926, 22.126], [4.634, 9.676, 22.55], [7.073, 2.675, 22.495], [4.134, 9.753, 16.908], [9.427, 9.787, 17.159], [9.886, 6.174, 22.548], [1.775, 4.426, 20.54], [0.954, 2.526, 13.874], [8.442, 2.673, 21.024], [8.442, 6.174, 21.023], [4.632, 2.679, 22.552], [5.54, 4.077, 16.608], [5.832, 6.267, 18.347], [1.708, 7.291, 14.531], [9.553, 4.422, 20.74], [8.101, 2.694, 18.851], [3.192, 2.678, 21.023], [7.025, 0.925, 20.539], [0.475, 9.6, 18.449], [5.777, 4.427, 22.127], [9.434, 2.735, 17.233], [7.022, 4.427, 20.54], [8.45, 6.288, 18.914], [1.775, 0.928, 20.538], [9.553, 7.925, 20.736], [6.968, 7.843, 18.456], [8.206, 9.682, 18.895], [2.874, 0.824, 16.844], [6.774, 0.953, 18.4], [9.233, 3.125, 15.227], [4.304, 7.928, 20.737], [9.885, 9.673, 22.55], [1.524, 0.909, 18.38], [10.424, 8.957, 15.581], [2.974, 6.133, 15.599], [5.506, 1.061, 16.584], [7.104, 4.227, 14.966], [1.848, 4.743, 14.44], [0.136, 1.004, 16.807], [5.986, 0.509, 14.814], [0.038, 4.58, 17.289], [1.645, 0.844, 8.92], [9.309, 6.098, 17.231], [2.317, 5.974, 12.296], [2.932, 2.698, 18.749], [0.38, 7.033, 17.559], [7.666, 7.963, 14.534], [2.869, 4.502, 16.843], [8.784, 1.451, 13.639], [1.41, 0.467, 14.924], [1.113, 9.926, 12.545]]}, "run_times": ["melt and quench of 2 cells with the learned potential PET-MAD, 64 runs (159 atoms): 2,550 to 6,234 s each on 4 vCPUs (AMD EPYC, Intel Xeon).", "r²SCAN relaxation, 128 runs (159 atoms): 99 to 938 s each on 16 vCPUs (AMD EPYC, Intel Xeon).", "HSE06 single point, 4 runs (159 atoms): 542 to 815 s each on 16 vCPUs (AMD EPYC, Intel Xeon)."]}